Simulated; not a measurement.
{"formula": "Ba2CrAmO6", "space_group": "Fm-3m", "property": "band gap", "method": {"name": "HSE06, without phonons or spin–orbit coupling", "program": "our DFT code", "known_error": "We have no test on such magnets, and in our tests on four magnetic dioxides of actinides HSE06 missed the measured gap by 0.3 eV on average."}, "notes": ["The least direct gap is taken within one spin.", "With americium this gap may depend on the code: in our one test, of its diiodide, VASP's was 0.4 eV narrower than our DFT code's.", "Spin–orbit coupling, which is left out, splits a partly filled f shell, and may change this gap markedly.", "The remaining notes are on the crystal's structure and ground state.", "Nearly all the compounds of Am from which the hull is built are copies of like elements' compounds, so a missing competing phase is likelier than usual.", "A partly filled 5f shell has several states in r²SCAN, and a calculation can end in one that is up to 0.1 eV per atom above the lowest, with another gap and another ranking of the magnetic orders. In our tests against measurement, r²SCAN bound trivalent americium too weakly, by about 0.8 eV for each Am atom, and tetravalent by 0.4. So it can make americium divalent where it really isn't.", "The ground state's moments on americium are the spins alone, without the orbital moments that spin–orbit coupling brings. In trivalent americium, the usual kind, the orbital moment cancels the spin, so americium may really have no moment.", "r²SCAN puts the filled 5f levels of americium too high and the empty ones too low, so the real gap may be much wider than r²SCAN's, as it was by 1.5 to 2 eV in our tests of three dioxides.", "r²SCAN+U can choose the wrong magnetic order, or give one to a crystal that really has none."], "values": {"band_gap_eV": 1.99, "gap_type": "between opposite spins", "valence_top_at": "X", "conduction_bottom_at": "L", "least_direct_gap_eV": 2.37, "least_direct_gap_at": "L", "band_gap_with_spin_orbit_eV": null, "sizes_of_the_largest_moments_within_atomic_spheres_μB": {"Am": 3.94, "Cr": 2.5}}, "structure": {"cell": {"a": 8.27}, "sites": [["Ba", "8c", 0.25, 0.25, 0.25], ["Cr", "4a", 0, 0, 0], ["Am", "4b", 0.5, 0.5, 0.5], ["O", "24e", 0.2435, 0, 0]], "relaxed_in": "r²SCAN+U (U = 1 eV on Cr)", "starting_structure": "a guess, made by putting other elements into another crystal's structure, with its cell estimated from like compounds, by learned potentials and a fit to DFT's volumes"}, "ground_state": {"method": "r²SCAN+U", "program": "our DFT code", "energy_above_hull_meV_per_atom": 24, "band_gap_eV": 0.82, "band_gap_with_spin_orbit_eV": 0.82, "magnetic_order": "ferrimagnetic"}, "notes_on_the_results": {"notes": ["The valence top is in the minority spin, and the conduction bottom in the other.", "HSE06 with spin–orbit coupling isn't set up here for magnets. The change that the coupling makes in r²SCAN+U would leave a gap of 1.99 eV, but what it does to this partly filled shell there needn't hold in HSE06."]}, "run_times": {"this_property": ["Our DFT code, HSE06 single point with band energies, 2 runs (10 atoms, 4×4×4 k-mesh, bands at 1 k-point, spin-polarised): 44 to 56 s each on 16 vCPUs (Intel Xeon).", "Our DFT code, PBEsol+U single point, 2 runs (10 atoms, 16 k-points, spin-polarised): 7 to 8 s each on 4 vCPUs (Intel Xeon).", "Our DFT code, PBEsol+U search for the lowest filling of the orbitals (10 atoms, 16 k-points, spin-polarised, light settings): 13 s on 4 vCPUs (Intel Xeon).", "Together these used 29 vCPU-minutes."]}}